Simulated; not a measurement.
{"reaction": "[InMe2(NEt2)]2 → 2 InMe2(NEt2)", "what": "Splitting the dimer of (diethylamido)dimethylindium, in the gas", "ligands": {"Me": "methyl", "NEt2": "diethylamido"}, "about": "Each species is calculated as one uncharged molecule in vacuum, in its lowest form found, whatever its form in a real solid, liquid or vapour. Molecules are chosen to fill series, and some have never been made.", "series": ["Splitting the dimer of MMe2(NEt2), in the gas", "Splitting the dimer of In(NEt2)Z2, in the gas", "Splitting the dimer of InMe2Z, in the gas"], "method": {"program": "The DFT code, in Gaussian basis sets, with all electrons and scalar relativity (X2C).", "structures": "Shapes, conformers and spins were searched with the learned potential OrbMol-v2. The lowest few of each spin were then relaxed in PBE0-D3(BJ), which also gave the harmonic vibrations. That used x2c-TZVPPall on C and H, and the energies' basis on other atoms.", "energies": "Single points on those structures, each with a search for lower electronic states, in x2c-TZVPPall (quadruple zeta from K on) with added diffuse functions, and with no counterpoise correction. Open shells are unrestricted, and so is a singlet where that lowers it. Each species has the spin that is lowest in ωB97M-V, which is the main method. ωB97M(2) is a double hybrid.", "thermal_terms": "An ideal gas at 1 bar, of rigid rotors with PBE0-D3(BJ)'s unscaled harmonic vibrations. The entropy of modes under about 100 cm⁻¹ is damped by Grimme's formula. Only one conformer counts, so entropies and free energies of floppy molecules are rough. All the methods share these terms, and the spin–orbit shift.", "charges_and_bond_orders": "Intrinsic charges and spin populations come from the DFT code's own form of intrinsic atomic orbitals, and bond orders are Wiberg–Mayer indices in similar orbitals.", "spin_orbit_coupling": "Its shift is that of self-consistent two-component PBE0, in a triple-zeta basis with spin–orbit core potentials on heavy atoms. A light degenerate radical has its first-order lowering instead, and a free F, Cl or Br atom has its hydride's shift plus that lowering (an atom's from the DFT code's built-in PBE atom)."}, "check_against_measurements": "This reaction counts as unchecked, as the check had too few cases like it. On 20 measured enthalpies of splitting dimers (halides of Li, Na, K, Al, Ga, In, Sn and Fe, and Al2Me6), ωB97M-V is off by a mean of 5 kJ/mol (3.1%), and passes the marks that were set beforehand.", "check_of_the_search": "Of 139 random reactions that were searched again, with 2.5 times the effort and other random starts, 0 of 263 species and 2 of 32 saddles came out over 4 kJ/mol lower. The largest fall in a barrier was 41 kJ/mol (13%). The reaction enthalpies moved by a mean of 0.1 kJ/mol (0.04%). That leaves out 1 whose repeat hadn't ended.", "products_less_reactants": {"enthalpy_at_298_K_kJ_per_mol": {"ωB97M-V": 214.1, "PBE0-D3(BJ)": 199.7, "r²SCAN-D4": 202.8, "ωB97M(2)": 213.4}, "agreement": "The 4 values agree on its sign. They span 14 kJ/mol, or 7% of ωB97M-V's.", "its_parts_kJ_per_mol": {"ωB97M-V electronic energy": 222.0, "spin–orbit shift": -0.2, "PBE0-D3(BJ) zero-point energy": -10.8, "heating to 298 K": 3.1}, "PBE0-D3(BJ)_entropy_at_298_K_J_per_mol_K": 241, "ωB97M-V_Gibbs_energy_at_1_bar_kJ_per_mol": {"298 K": 142, "500 K": 98, "700 K": 56}, "D3(BJ)_dispersion's_part_of_PBE0's_value_kJ_per_mol": 50.9}, "ceilings_on_the_rate": {"method": "A rough ceiling, as no path was searched: the equilibrium constant, times the rate at which the two products would rejoin if every collision of hard spheres 5 Å across did so, and at most kT/h. A barrier to rejoining, a change of spin or the need to line up makes the real rate lower, perhaps by powers of ten. It's the forward rate alone, in the high-pressure limit, so a small molecule at a reactor's pressure can be far slower, and a surface far faster. The rates aren't checked against measurements, and an error of 10 kJ/mol changes one 8-fold at 300 °C. The methods share their entropies, whose error can be tenfold too, and isn't in the spread.", "200 °C": {"log10_of_the_rate_per_s": {"ωB97M-V": -2.2, "PBE0-D3(BJ)": -0.6, "r²SCAN-D4": -0.9, "ωB97M(2)": -2.1}, "spread_across_methods_in_powers_of_ten": 1.6, "in_ωB97M-V": {"set_by": "the products' parting", "ΔH_kJ_per_mol": 212, "log10_of_the_prefactor_of_exp(−ΔH/RT)_per_s": 21.2}}, "300 °C": {"log10_of_the_rate_per_s": {"ωB97M-V": 1.7, "PBE0-D3(BJ)": 3.0, "r²SCAN-D4": 2.7, "ωB97M(2)": 1.8}, "spread_across_methods_in_powers_of_ten": 1.3, "in_ωB97M-V": {"set_by": "the products' parting", "ΔH_kJ_per_mol": 210, "log10_of_the_prefactor_of_exp(−ΔH/RT)_per_s": 20.9}}, "400 °C": {"log10_of_the_rate_per_s": {"ωB97M-V": 4.4, "PBE0-D3(BJ)": 5.5, "r²SCAN-D4": 5.3, "ωB97M(2)": 4.5}, "spread_across_methods_in_powers_of_ten": 1.1, "in_ωB97M-V": {"set_by": "the products' parting", "ΔH_kJ_per_mol": 209, "log10_of_the_prefactor_of_exp(−ΔH/RT)_per_s": 20.6}}}, "species": [{"species": "[InMe2(NEt2)]2", "name": "(diethylamido)dimethylindium dimer", "formula": "C12H32In2N2", "spin": "singlet", "starts_relaxed": {"by the learned potential": 84, "by DFT, until clearly higher": 3}, "in_PBE0-D3(BJ)": {"bonds_to_the_centre": [{"ligand": "Me", "count": 4, "distances_Å": {"In–C": 2.163}, "bond_order": 0.85, "relaxed_force_constant_N_per_m": 187, "ligand's_intrinsic_charge_e": -0.33}, {"ligand": "NEt2", "count": 2, "binds": "bridging", "distances_Å": {"In–N": [2.245, 2.246]}, "sum_of_those_bonds'_orders": 1.0, "ligand's_intrinsic_charge_e": -0.26}], "angles_degrees": {"C–In–C": [129], "C–In–N": [107, 110], "N–In–N": [86]}, "distance_between_the_centres_Å": 3.28, "bond_order_between_the_centres": 0.04, "centre's_charge_e": {"intrinsic": 0.92, "Bader": 1.38}, "dipole_moment_D": 0.08, "highest_filled_level_eV": -6.3, "orbital_gap_eV": 5.89, "zero_point_energy_kJ_per_mol": 1107.4, "entropy_at_298_K_J_per_mol_K": 733, "strongest_harmonic_infrared_bands_[cm⁻¹,km/mol]": [[713, 269], [1195, 142], [3005, 147], [3049, 166], [3120, 122]], "atoms_Å": "In 0.000 0.000 0.000; C 1.690 1.038 -0.863; H 1.966 0.607 -1.826; H 2.557 0.988 -0.204; H 1.444 2.089 -1.019; C -0.653 -0.064 2.061; H -0.580 0.921 2.525; H -1.688 -0.401 2.136; H -0.028 -0.754 2.630; C 2.385 -2.580 -0.810; C 1.081 -2.463 -1.579; N -0.085 -2.109 -0.766; C -0.346 -3.068 0.311; C -0.595 -4.493 -0.151; H 2.369 -3.406 -0.097; H 3.213 -2.756 -1.499; H 2.600 -1.661 -0.259; H 0.905 -3.400 -2.124; H 1.191 -1.694 -2.349; H 0.476 -3.068 1.038; H -1.223 -2.715 0.860; H 0.287 -4.934 -0.618; H -1.417 -4.537 -0.869; H -0.864 -5.122 0.700; In -1.896 -1.731 -2.041; C -3.642 -2.587 -1.095; H -3.530 -2.615 -0.010; H -4.525 -1.989 -1.329; H -3.819 -3.603 -1.448; C -1.253 -1.876 -4.101; H -0.765 -2.836 -4.273; H -0.544 -1.085 -4.349; H -2.102 -1.801 -4.782; C -2.865 2.164 0.069; C -2.955 0.798 -0.590; N -1.761 0.396 -1.337; C -1.418 1.327 -2.416; C -2.506 1.528 -3.457; H -1.996 2.226 0.729; H -3.755 2.349 0.673; H -2.792 2.970 -0.663; H -3.131 0.044 0.181; H -3.843 0.773 -1.235; H -0.521 0.943 -2.910; H -1.132 2.305 -2.008; H -2.814 0.575 -3.894; H -3.390 2.011 -3.038; H -2.138 2.162 -4.266"}}, {"species": "InMe2(NEt2)", "name": "(diethylamido)dimethylindium", "formula": "C6H16InN", "spin": "singlet", "starts_relaxed": {"by the learned potential": 32, "by DFT, until clearly higher": 3}, "in_PBE0-D3(BJ)": {"bonds_to_the_centre": [{"ligand": "Me", "count": 2, "distances_Å": {"In–C": 2.149}, "bond_order": 0.86, "relaxed_force_constant_N_per_m": 193, "ligand's_intrinsic_charge_e": -0.31}, {"ligand": "NEt2", "count": 1, "distances_Å": {"In–N": 2.036}, "bond_order": 0.93, "relaxed_force_constant_N_per_m": 271, "ligand's_intrinsic_charge_e": -0.35}], "angles_degrees": {"C–In–C": [134], "C–In–N": [113]}, "centre's_charge_e": {"intrinsic": 0.96, "Bader": 1.31}, "dipole_moment_D": 0.67, "highest_filled_level_eV": -5.63, "orbital_gap_eV": 5.06, "zero_point_energy_kJ_per_mol": 548.3, "entropy_at_298_K_J_per_mol_K": 487, "strongest_harmonic_infrared_bands_[cm⁻¹,km/mol]": [[734, 75], [1223, 93], [2985, 126], [3112, 73], [3121, 77]], "atoms_Å": "In 0.000 0.000 0.000; C -1.294 -1.233 1.194; H -1.994 -1.765 0.548; H -1.857 -0.644 1.915; H -0.699 -1.974 1.731; C 0.443 2.103 -0.033; H -0.067 2.632 0.771; H 1.519 2.255 0.070; H 0.131 2.530 -0.987; C 3.445 -0.659 -1.866; C 1.995 -0.440 -2.283; N 1.031 -1.057 -1.402; C 0.856 -2.478 -1.593; C -0.020 -2.840 -2.786; H 3.626 -0.225 -0.880; H 3.688 -1.722 -1.812; H 4.133 -0.196 -2.578; H 1.804 0.638 -2.323; H 1.863 -0.798 -3.314; H 0.410 -2.908 -0.690; H 1.830 -2.977 -1.703; H 0.383 -2.435 -3.715; H -0.099 -3.924 -2.902; H -1.026 -2.434 -2.654"}}], "notes_on_the_results": {"remarks": ["The dimer is bridged by 2 NEt2."]}, "run_times": ["search over shapes, conformers and spins, with the learned potential OrbMol-v2, 2 runs (24 to 48 atoms): 160 to 1,218 s each on 4 vCPUs (AMD EPYC).", "PBE0-D3(BJ) relaxations and vibrations, in the DFT code (48 atoms): 1,021 s on 32 vCPUs (Intel Xeon).", "single points in four functionals, with PBE0's charges and bond orders, in the DFT code (48 atoms): 283 s on 32 vCPUs (AMD EPYC).", "PBE0-D3(BJ) relaxations and vibrations, in the DFT code (24 atoms): 505 s on 8 vCPUs (AMD EPYC).", "single points in four functionals, with PBE0's charges and bond orders, in the DFT code (24 atoms): 224 s on 8 vCPUs (AMD EPYC).", "PBE0 single points without and with spin–orbit coupling, in the DFT code (48 atoms): 59 s on 16 vCPUs (AMD EPYC).", "PBE0 single points without and with spin–orbit coupling, in the DFT code (24 atoms): 19 s on 8 vCPUs (AMD EPYC)."]}